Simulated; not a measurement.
{"formula": "Ni3(AsO4)2", "space_group": "Cmce", "property": "lattice thermal conductivity", "of": {"temperature_K": 600}, "method": {"name": "the phonons' Boltzmann equation with three-phonon, four-phonon and isotope scattering but none by spins, and wave-like tunnelling between branches, on forces from r²SCAN+U", "program": "The DFT code, phono3py 4.13 and FourPhonon 1.3, with our own scripts for the force constants", "known_error": "In our test of r²SCAN near 300 K on 44 crystals that are bonded in three dimensions, it lay typically 13% above single crystals' measured values and 50% above polycrystals', and one in ten was off by a factor of 2. None of those was a metal or a magnet, or held hydrogen."}, "notes": ["The conductivity is a mean over directions, for the perfect lattice as it is at 0 K, whether or not that survives to this temperature.", "The force constants were fitted to the forces in 54 randomly displaced supercells, with Born charges found by perturbation theory with PBEsol+U, on the crystal as relaxed in that, with a U of 6.2 eV on Ni.", "The strongest bonds set the cubic forces' share, which says little of a loosely held atom.", "The carriers' medians are weighted by the heat that each mode carries, and that of the free path needn't be the product of the other two. These medians follow whichever modes still carry the heat, so more scattering can raise them.", "Branches are counted from the lowest at each wavevector.", "The phonons' mesh has 210 wavevectors, and a listed mode's share of the heat is that of all its equivalent wavevectors together. The modes nearest Γ also stand for the longer waves that the mesh misses, so their shares, and those of the lowest frequencies, depend on the mesh.", "Tunnelling between branches is in the conductivity, and is left out of the shares of the heat and of the medians.", "The grains' walls are taken to scatter every phonon. The values by axis within one grain have the bulk crystal's tunnelling.", "An element's sites are numbered in the order in which the structure lists them.", "The heat capacity and the diffusivity too are the vibrations' alone.", "Wavevectors q are in the reciprocal axes of the conventional cell.", "The remaining notes are on the crystal's structure and ground state.", "In our tests on oxides of divalent Mn or Ni, the gap in r²SCAN with a U was mostly too narrow, by up to 1.8 eV.", "r²SCAN+U can choose the wrong magnetic order, or give one to a crystal that really has none."], "caution": "The crystal's structure or ground state is in some doubt; see the notes after the results.", "values": {"conductivity_W_per_m_K": 7.0, "conductivity_by_axis_W_per_m_K": {"a": 7.1, "b": 6.2, "c": 7.8}, "isotopically_pure_conductivity_W_per_m_K": 7.0, "conductivity_in_100_nm_grains_W_per_m_K": 4.9, "conductivity_by_axis_within_one_100_nm_grain_W_per_m_K": {"a": 5.1, "b": 4.2, "c": 5.3}, "frequency_below_which_heat_is_carried_in_100_nm_grains_cm-1": {"50%": 92, "90%": 202}, "percent_of_heat_by_the_lowest_three_branches_in_100_nm_grains": 65, "lattice_thermal_diffusivity_mm2_per_s": 2.0, "isochoric_heat_capacity_MJ_per_m3_K": 3.59, "heat_carriers": {"median_free_path_nm": 35, "median_speed_km_per_s": 3.5, "median_lifetime_ps": 8.6, "percent_of_heat_capacity_that_carries_half_the_heat": 0.63}, "frequency_below_which_heat_is_carried_cm-1": {"50%": 77, "90%": 166}, "percent_of_heat_by_frequency_cm-1": {"0 to 50": 25, "50 to 75": 22, "75 to 100": 24, "100 to 125": 12, "125 to 150": 6, "150 to 175": 3, "175 to 200": 2, "200 to 225": 2, "225 to 250": 1, "over 250": 4}, "percent_of_heat_by_branch": {"1": 26, "2": 26, "3": 23, "4": 6, "5": 5, "6": 1, "7 to 78": 13}, "modes_that_carry_the_most_heat": [{"branch": 1, "at": "q = (0, 0, 1/5)", "equivalent_wavevectors": 2, "frequency_cm-1": 29, "speed_km_per_s": 3.6, "lifetime_ps": 80, "percent_of_heat": 3.9}, {"branch": 1, "at": "q = (0, 1/3, 0)", "equivalent_wavevectors": 2, "frequency_cm-1": 35, "speed_km_per_s": 3.5, "lifetime_ps": 59, "percent_of_heat": 3.5}, {"branch": 3, "at": "q = (1/7, 0, 1/5)", "equivalent_wavevectors": 4, "frequency_cm-1": 77, "speed_km_per_s": 6.5, "lifetime_ps": 12, "percent_of_heat": 3.3}, {"branch": 3, "at": "q = (0, 1/3, 1/5)", "equivalent_wavevectors": 4, "frequency_cm-1": 85, "speed_km_per_s": 6.2, "lifetime_ps": 11, "percent_of_heat": 3.2}, {"branch": 3, "at": "q = (1/7, 0, 0)", "equivalent_wavevectors": 2, "frequency_cm-1": 53, "speed_km_per_s": 6.4, "lifetime_ps": 18, "percent_of_heat": 2.8}, {"branch": 3, "at": "q = (1/7, 1/3, 1/5)", "equivalent_wavevectors": 8, "frequency_cm-1": 98, "speed_km_per_s": 5.9, "lifetime_ps": 6.1, "percent_of_heat": 2.8}, {"branch": 2, "at": "q = (0, 0, 1/5)", "equivalent_wavevectors": 2, "frequency_cm-1": 32, "speed_km_per_s": 3.9, "lifetime_ps": 48, "percent_of_heat": 2.7}, {"branch": 3, "at": "q = (0, 0, 1/5)", "equivalent_wavevectors": 2, "frequency_cm-1": 54, "speed_km_per_s": 6.6, "lifetime_ps": 16, "percent_of_heat": 2.6}], "heat_capacity_weighted_anharmonic_linewidth_percent_of_frequency": 3.0, "cubic_forces_at_classical_thermal_displacements_percent_of_harmonic": 22, "four_phonon_percent_of_heat_carrying_phonons_scattering": 6, "tunnelling_percent_of_conductivity": 9}, "structure": {"cell": {"a": 5.929, "b": 11.277, "c": 8.177}, "sites": [["Ni", "4a", 0, 0, 0], ["Ni", "8e", 0.25, 0.1332, 0.25], ["As", "8f", 0, 0.1241, 0.6156], ["O", "8f", 0, 0.0021, 0.7487], ["O", "8f", 0, 0.2468, 0.7338], ["O", "16g", 0.2362, 0.1207, 0.5001]], "relaxed_in": "r²SCAN+U (U = 2.4 eV on Ni)", "starting_structure": "a measured one from the Crystallography Open Database"}, "ground_state": {"method": "r²SCAN+U", "program": "dft", "energy_above_hull_meV_per_atom": 0, "magnetic_order": "ferrimagnetic", "kind_of_order_is_decided_in_this_method": false}, "notes_on_the_results": {"notes": ["The forces are those of the ferrimagnetic state that was calculated, at 0 K. Its spins then have less symmetry than the crystal, so the fit averages the force constants over their domains, and misses the harmonic forces by 0.6%. Heat that the spins carry is left out, and so is their scattering of phonons. That scattering would lower the lattice's part, above all where the spins are disordered. In our test at 300 K, MnF₂, MnO and MnTe, and NiO and Fe₂O₃ with a U, came out at 0.7 to 1.4 times their measured conductivities, but Cr₂O₃ at 3.4 times.", "The conductivity would be 6% higher without four-phonon scattering, and unchanged in the relaxation-time approximation.", "Our own correction for the longest sound waves, which phono3py's mesh samples poorly, gives 16% of the conductivity.", "Tunnelling isn't calculated again for the mean values without four-phonon scattering, with one isotope of each element and in grains, but is held at 0.61 W/(m K).", "By the fitted force constants, the lowest optical mode at Γ is 124 cm⁻¹, moving the atoms mostly along b, with 49% of its kinetic energy on Ni (49% on Ni2), 33% on As and 17% on O; and the lowest mode of the waves that double the cell, at q = (0, 0, 1/2), is 72 cm⁻¹, moving the atoms mostly along b, with 42% of its kinetic energy on Ni (28% on Ni2 and 13% on Ni1), 32% on As and 27% on O (13% on O3).", "A separate calculation of its harmonic spectrum, by frozen waves, found no imaginary mode at its own wavevectors.", "The remaining notes are on the crystal's structure and ground state.", "The magnetic order is undecided, since the lowest states are too close to rank with confidence."]}, "run_times": {"this_property": ["Drawing of randomly displaced supercells: 2 s on 4 vCPUs (Intel Xeon).", "r²SCAN+U single point, 30 runs (spin-polarised): from 54 s (130 atoms, 2 k-points) to 7.5 min (130 atoms, 4 k-points) on 4 vCPUs, summing to 67 min.", "r²SCAN+U single point, 4 runs (spin-polarised): from 3 s (104 atoms, 4 k-points) to 5 s (130 atoms, 2×2×2 k-mesh) on one H100 GPU, summing to 17 s.", "r²SCAN+U single point, 24 runs (spin-polarised): from 18 s (78 atoms, 4 k-points) to 96 s (130 atoms, 2×2×2 k-mesh) on 16 vCPUs, summing to 18 min.", "PBEsol+U single point (26 atoms, 45 k-points, spin-polarised): 32 s on 4 vCPUs (AMD EPYC).", "PBEsol+U single point (26 atoms, 160 k-points, spin-polarised): 31 s on 16 vCPUs (AMD EPYC).", "PBEsol+U relaxation (26 atoms, 45 k-points, spin-polarised, 5 steps): 19 s on 16 vCPUs (AMD EPYC).", "PBEsol+U single point with band energies, 2 runs (26 atoms, 160 k-points, spin-polarised): 37 s (bands at 20 k-points) and 56 s (bands at 82 k-points) on 16 vCPUs (AMD EPYC).", "PBEsol+U DFPT permittivity and Born charges with their ground state (26 atoms, 72 k-points, 288-point k-mesh for the field's response in a reduced basis, spin-polarised): 7.6 min on 16 vCPUs (AMD EPYC).", "phono3py and FourPhonon, phonon Boltzmann transport with three-phonon scattering and randomly sampled four-phonon processes, after a fit of force constants to given forces (26 atoms, 210 three-phonon q-points): 3.7 min on 16 vCPUs (Intel Xeon).", "Together these used 13 vCPU-hours and 17 s of an H100."]}}